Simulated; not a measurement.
{"material": "amorphous SiO₂/largely crystalline HfO₂ with an oxide layer of 50% La and 50% W, at 10.9×10¹⁴ cations/cm²", "family": "thinner and thicker dipole layers between amorphous silica and largely crystalline hafnia", "design": {"dopant": "W", "codopant": "La", "share": 50, "cations": 12}, "added_cations_1e14_per_cm2": {"La": 5.44, "W": 5.44}, "method": "Learned potentials made this structure. NEP89 quenched the two films, and PET-MAD relaxed them, and then, with every mass set to 25 u, melted the middle of the stack at 5000 K, held it at 3200 K for 4.5 ps, cooled it to 1400 K in 9 ps and then to 100 K, and relaxed it. r²SCAN at 500 eV (PAW, Γ point, dipole correction) then relaxed it for up to 12 steps, towards 0.12 eV/Å. Atoms tagged 0 stayed where the potentials put them, and those tagged 2 moved as one body. The undoped stacks' and crystalline oxides' values were calculated beforehand in the DFT code, with the same PAW files. A threshold shift is the vacuum step of a blank, which is the same stack with a layer of HfO₂, less this stack's. The blank's layer has as many cations as this one. What HSE06 adds to the blank is taken from a blank with eight. No cell was tested for whether bonds still join the silica to the hafnia.", "check_against_measurements": "At this dose the method failed its check. With La, Al and Y, mean shifts from the blank were 0.37 V off, where predicting no shift gives 0.29, though the three came out in the measured order. From the stack with no layer, which wasn't the check's zero, they were 0.20 V off. The measured values were interpolated or scaled from other doses, and the other elements and quantities are unchecked at this one. Measured with La alone, in other stacks: −55 mV for each 10¹⁴/cm² (Suarez-Segovia et al., IEEE Electron Device Letters), and −0.35 V from a cap of unknown dose (Sato et al., VLSI Symposium 2008). No measured shift was compared for W.", "limits": "There is no silicon channel, gate metal or fixed charge, and the layer was put at the interface by hand. The potentials have no explicit long-range electrostatics. PET-MAD's energies favour large dipoles more than r²SCAN's do, so it probably exaggerates differences between layers. The slab's free faces can set its gap. The melt's height is fixed by an assumed volume for each oxide, which the added thickness mostly repeats.", "note": "This is one small glass. Its step scatters from glass to glass by 0.6 to 1.2 V, depending on the layer, so only the mean of many is a prediction. A state's shares are as the DFT code divides it among the atoms, and another division would give other shares.", "zero_of_the_shifts": "The blank only adds HfO₂ to HfO₂, which should shift nothing, yet its vacuum step lies 0.41 ± 0.05 V from that of the stack with no layer, for an unknown cause. So the zero of these shifts is unsure by about that much, and those from the blank were mostly more negative than the measured ones.", "threshold_shift_of_all_cells_V": {"mean": -0.725, "standard_error": 0.071, "cells": 125, "mean_from_the_stack_with_no_layer": -0.318}, "r2SCAN": {"vacuum_step_hafnia_less_silica_eV": -0.843, "slab_gap_eV": 2.413, "highest_filled_state_shares": {"O": 0.94, "Si": 0.0, "Hf": 0.05, "La": 0.0, "W": 0.0}, "lowest_empty_state_shares": {"O": 0.43, "Si": 0.01, "Hf": 0.0, "La": 0.02, "W": 0.54}, "threshold_shift_V": -0.933, "largest_force_left_eV_per_angstrom": 0.069, "dopants": {"La": {"effective_coordination_number": 5.38, "oxygen_bond_angstrom": 2.437, "share_of_its_oxygens_on_Si": 0.29, "share_of_its_oxygens_on_Hf": 0.56}, "W": {"effective_coordination_number": 4.39, "oxygen_bond_angstrom": 1.83, "share_of_its_oxygens_on_Si": 0.14, "share_of_its_oxygens_on_Hf": 0.39}}, "Si_O_Si_bridges": 43, "oxygens_on_one_Si": 10, "O_O_bonds": 0}, "structure_from_the_learned_potentials": {"cell_angstrom": [10.5, 10.5, 32.0], "elements": "O Si O Si O O O O O O Si O Si O O O O Si O Si O O O Si O O Si O O O O Si Si Si O O Si O Si O O O O O O O Si Si Si O Si O Si Si O Si O O O O Si O Si Si O O O O O O Si O O Hf O O O O O O O Hf O O Hf O O Hf Hf Hf Hf O O O O O Hf O O O O O Hf O Hf Hf Hf O Hf O Hf Hf O O O Hf O Hf Hf O O O O Hf O O O O O O Hf O O Hf O O Hf O O Hf Hf O O O O La O O W O O O O O O O W O O O O O W La O O O La O O O O O W O La La La O O W O W", "tags": "100011000101101101011011100110011111000111001110001001111000010000000100112112122211122211122211212112212121122112112112212212222112221121122211111111111111111111111111111111111111111", "positions_angstrom": [[1.168, 3.242, 10.346], [8.499, 0.38, 6.536], [6.005, 5.307, 8.128], [9.253, 5.872, 7.071], [3.423, 4.071, 14.927], [6.928, 3.832, 10.114], [2.183, 1.842, 8.317], [8.112, 10.235, 7.979], [0.698, 2.908, 6.396], [6.716, 8.63, 9.013], [9.8, 2.844, 7.243], [8.803, 8.6, 10.486], [0.986, 1.904, 9.428], [5.594, 0.103, 7.509], [2.075, 7.86, 12.245], [2.085, 5.197, 18.011], [1.512, 9.627, 7.985], [5.763, 8.188, 13.313], [10.091, 1.973, 8.58], [7.988, 7.664, 9.411], [4.39, 3.881, 9.952], [7.318, 10.379, 5.524], [6.452, 0.703, 10.019], [4.383, 4.278, 11.522], [6.142, 4.303, 15.102], [7.854, 5.862, 6.238], [1.434, 7.113, 6.222], [0.903, 10.068, 13.075], [2.98, 8.371, 9.912], [1.994, 0.681, 5.956], [9.397, 4.352, 7.609], [8.581, 8.71, 12.09], [1.712, 0.523, 11.979], [1.52, 3.505, 11.909], [8.488, 10.231, 12.666], [4.679, 8.136, 12.06], [5.011, 2.874, 6.321], [5.503, 6.865, 6.021], [4.252, 7.87, 6.028], [5.561, 5.367, 11.753], [7.224, 7.972, 12.606], [0.988, 0.676, 10.524], [9.069, 6.907, 8.334], [4.816, 9.271, 5.313], [5.579, 7.202, 14.558], [0.257, 4.142, 12.673], [7.115, 5.11, 11.167], [2.5, 8.381, 8.377], [2.096, 2.129, 6.712], [8.59, 2.023, 6.513], [3.278, 8.633, 11.471], [5.71, 4.23, 5.74], [5.738, 3.947, 9.004], [0.859, 8.383, 13.144], [7.495, 6.392, 10.307], [0.108, 8.078, 15.959], [1.938, 2.029, 12.546], [1.685, 7.072, 7.841], [0.053, 6.23, 6.103], [9.991, 10.393, 6.23], [1.025, 9.971, 6.455], [4.928, 3.08, 12.6], [6.66, 10.376, 8.691], [6.28, 5.552, 6.527], [3.852, 8.416, 7.495], [5.303, 1.534, 5.439], [3.381, 3.003, 6.287], [5.571, 2.79, 7.865], [1.128, 8.597, 5.627], [3.138, 10.253, 11.769], [5.718, 0.02, 5.886], [2.946, 6.941, 5.536], [8.329, 2.552, 22.406], [4.377, 7.958, 19.539], [6.444, 9.307, 24.868], [8.1, 7.949, 22.072], [8.156, 0.038, 23.061], [6.441, 4.061, 24.869], [10.453, 4.061, 19.527], [8.194, 3.734, 26.68], [8.194, 8.986, 26.681], [4.692, 5.175, 25.162], [3.071, 9.556, 19.698], [3.518, 7.812, 21.572], [9.746, 7.034, 22.589], [9.942, 9.309, 24.864], [1.2, 1.292, 26.627], [8.192, 10.424, 25.154], [7.57, 7.391, 20.008], [1.584, 9.634, 21.177], [9.854, 1.121, 22.569], [9.946, 1.334, 24.673], [4.694, 1.292, 26.627], [2.94, 4.062, 24.87], [0.864, 8.07, 22.229], [6.095, 7.321, 18.461], [4.694, 10.422, 25.155], [10.201, 2.446, 14.57], [1.191, 3.732, 26.687], [8.792, 1.588, 19.608], [1.19, 0.191, 23.047], [6.443, 6.585, 24.678], [2.942, 7.838, 26.259], [6.974, 2.286, 17.727], [2.942, 2.586, 26.254], [1.384, 2.519, 19.744], [9.943, 2.588, 26.255], [9.032, 0.256, 17.273], [0.079, 5.985, 18.828], [1.188, 8.986, 26.681], [1.193, 5.173, 25.162], [9.482, 4.105, 21.457], [5.068, 1.533, 14.99], [2.945, 1.339, 24.667], [3.269, 8.083, 17.671], [2.413, 6.097, 21.547], [4.688, 3.732, 26.683], [6.419, 4.584, 22.277], [2.084, 9.843, 17.935], [9.946, 4.058, 24.868], [8.186, 1.296, 26.625], [0.822, 5.346, 22.729], [1.199, 6.545, 26.631], [1.192, 10.425, 25.154], [0.552, 6.887, 16.942], [2.947, 6.588, 24.675], [2.941, 9.313, 24.872], [9.942, 6.584, 24.677], [8.195, 6.544, 26.633], [2.95, 2.808, 18.488], [6.513, 1.106, 22.476], [6.441, 1.335, 24.669], [4.694, 8.982, 26.681], [6.444, 7.836, 26.259], [2.623, 4.069, 20.734], [8.308, 5.168, 22.989], [9.943, 7.841, 26.257], [4.931, 10.499, 23.007], [4.716, 5.326, 23.041], [6.441, 2.587, 26.252], [8.195, 5.174, 25.16], [4.693, 6.542, 26.637], [9.427, 6.129, 20.76], [0.532, 9.175, 19.133], [8.676, 6.602, 18.358], [9.308, 0.384, 15.027], [0.403, 2.698, 21.75], [5.922, 8.681, 20.575], [4.697, 10.141, 15.608], [9.062, 8.339, 15.607], [8.137, 4.628, 12.295], [3.64, 0.348, 16.896], [8.36, 9.253, 19.408], [8.892, 4.837, 14.964], [4.58, 5.081, 17.328], [1.406, 6.725, 20.045], [6.824, 2.549, 19.421], [2.354, 1.162, 20.879], [3.557, 8.95, 15.02], [5.446, 2.8, 22.344], [1.031, 7.684, 14.6], [5.999, 9.365, 16.461], [3.643, 4.499, 18.73], [7.168, 6.968, 16.493], [7.699, 3.919, 20.379], [3.929, 5.968, 19.878], [6.363, 1.098, 20.407], [3.0, 6.548, 16.094], [9.888, 7.96, 12.693], [5.712, 9.821, 13.766], [6.388, 6.121, 21.099], [2.846, 4.486, 11.984], [0.803, 9.517, 16.317], [9.52, 0.032, 18.985], [10.264, 0.036, 20.948], [6.552, 0.989, 12.215], [3.115, 2.402, 22.545], [5.618, 7.982, 22.69], [0.846, 1.04, 18.47], [7.827, 2.359, 13.675], [4.908, 3.286, 14.499], [5.274, 3.511, 19.486], [9.167, 3.684, 13.718]]}, "structure_after_r2SCAN": {"cell_angstrom": [10.5, 10.5, 32.0], "elements": "O Si O Si O O O O O O Si O Si O O O O Si O Si O O O Si O O Si O O O O Si Si Si O O Si O Si O O O O O O O Si Si Si O Si O Si Si O Si O O O O Si O Si Si O O O O O O Si O O Hf O O O O O O O Hf O O Hf O O Hf Hf Hf Hf O O O O O Hf O O O O O Hf O Hf Hf Hf O Hf O Hf Hf O O O Hf O Hf Hf O O O O Hf O O O O O O Hf O O Hf O O Hf O O Hf Hf O O O O La O O W O O O O O O O W O O O O O W La O O O La O O O O O W O La La La O O W O W", "tags": "100011000101101101011011100110011111000111001110001001111000010000000100112112122211122211122211212112212121122112112112212212222112221121122211111111111111111111111111111111111111111", "positions_angstrom": [[1.165, 3.343, 10.26], [8.499, 0.38, 6.536], [6.005, 5.307, 8.128], [9.253, 5.872, 7.071], [3.419, 4.291, 14.886], [6.907, 3.863, 10.141], [2.183, 1.842, 8.317], [8.112, 10.235, 7.979], [0.698, 2.908, 6.396], [6.694, 8.642, 8.988], [9.8, 2.844, 7.243], [8.824, 8.687, 10.384], [0.988, 1.964, 9.413], [5.594, 0.103, 7.509], [2.101, 8.02, 12.212], [2.189, 5.691, 17.898], [1.512, 9.627, 7.985], [5.8, 8.389, 13.207], [10.091, 1.973, 8.58], [7.993, 7.708, 9.376], [4.37, 3.929, 9.906], [7.318, 10.379, 5.524], [6.453, 0.736, 9.994], [4.35, 4.425, 11.446], [6.165, 4.545, 14.932], [7.854, 5.862, 6.238], [1.434, 7.113, 6.222], [0.923, 10.251, 13.027], [2.995, 8.426, 9.892], [1.994, 0.681, 5.956], [9.397, 4.352, 7.609], [8.605, 8.878, 11.98], [1.751, 0.677, 11.941], [1.512, 3.662, 11.814], [8.52, 10.414, 12.498], [4.719, 8.279, 11.965], [5.011, 2.874, 6.321], [5.503, 6.865, 6.021], [4.252, 7.87, 6.028], [5.524, 5.52, 11.639], [7.26, 8.137, 12.515], [0.976, 0.768, 10.516], [9.069, 6.907, 8.334], [4.816, 9.271, 5.313], [5.576, 7.431, 14.463], [0.249, 4.33, 12.546], [7.092, 5.201, 11.145], [2.5, 8.381, 8.377], [2.096, 2.129, 6.712], [8.59, 2.023, 6.513], [3.304, 8.775, 11.43], [5.71, 4.23, 5.74], [5.738, 3.947, 9.004], [0.869, 8.573, 13.065], [7.52, 6.445, 10.272], [0.106, 8.429, 15.848], [1.955, 2.201, 12.473], [1.685, 7.072, 7.841], [0.053, 6.23, 6.103], [9.991, 10.393, 6.23], [1.025, 9.971, 6.455], [4.89, 3.266, 12.536], [6.66, 10.376, 8.691], [6.28, 5.552, 6.527], [3.852, 8.416, 7.495], [5.303, 1.534, 5.439], [3.381, 3.003, 6.287], [5.571, 2.79, 7.865], [1.128, 8.597, 5.627], [3.162, 10.398, 11.693], [5.718, 0.02, 5.886], [2.946, 6.941, 5.536], [8.461, 3.14, 22.217], [4.453, 8.49, 19.344], [6.538, 9.919, 24.662], [8.191, 8.544, 21.885], [8.252, 0.633, 22.855], [6.535, 4.672, 24.663], [10.554, 4.589, 19.392], [8.288, 4.346, 26.474], [8.288, 9.597, 26.475], [4.786, 5.786, 24.956], [3.144, 10.096, 19.45], [3.596, 8.406, 21.361], [9.832, 7.633, 22.399], [10.036, 9.92, 24.658], [1.294, 1.904, 26.421], [8.286, 11.035, 24.948], [7.661, 7.939, 19.818], [1.695, 10.168, 20.972], [9.973, 1.679, 22.368], [10.04, 1.945, 24.467], [4.788, 1.904, 26.421], [3.034, 4.673, 24.664], [0.955, 8.652, 22.064], [6.174, 7.762, 18.33], [4.788, 11.034, 24.949], [10.33, 2.772, 14.585], [1.285, 4.344, 26.482], [8.927, 2.17, 19.411], [1.301, 0.761, 22.845], [6.537, 7.196, 24.472], [3.036, 8.45, 26.053], [7.182, 3.039, 17.543], [3.036, 3.197, 26.048], [1.474, 3.022, 19.542], [10.037, 3.199, 26.049], [9.081, 0.743, 17.112], [0.168, 6.503, 18.731], [1.282, 9.597, 26.476], [1.287, 5.784, 24.956], [9.634, 4.679, 21.334], [5.204, 1.746, 14.796], [3.039, 1.95, 24.461], [3.323, 8.54, 17.477], [2.56, 6.637, 21.404], [4.782, 4.344, 26.477], [6.513, 5.186, 22.111], [2.122, 10.273, 17.72], [10.04, 4.669, 24.662], [8.28, 1.907, 26.419], [0.899, 5.902, 22.522], [1.293, 7.156, 26.425], [1.285, 11.036, 24.948], [0.603, 7.31, 16.868], [3.041, 7.2, 24.469], [3.035, 9.924, 24.666], [10.036, 7.196, 24.472], [8.288, 7.156, 26.427], [3.07, 3.313, 18.334], [6.625, 1.706, 22.249], [6.535, 1.946, 24.463], [4.788, 9.594, 26.475], [6.538, 8.448, 26.053], [2.741, 4.587, 20.548], [8.411, 5.774, 22.806], [10.037, 8.452, 26.051], [5.03, 11.126, 22.788], [4.766, 5.914, 22.825], [6.535, 3.199, 26.046], [8.289, 5.786, 24.954], [4.787, 7.153, 26.431], [9.531, 6.711, 20.585], [0.584, 9.662, 18.952], [8.74, 7.09, 18.207], [9.39, 0.671, 14.879], [0.534, 3.244, 21.574], [5.998, 9.26, 20.344], [4.674, 10.402, 15.402], [9.064, 8.656, 15.475], [8.092, 4.756, 12.295], [3.594, 0.749, 16.583], [8.445, 9.817, 19.276], [8.948, 5.117, 14.913], [4.679, 5.594, 17.167], [1.533, 7.246, 19.91], [7.001, 3.171, 19.249], [2.457, 1.689, 20.67], [3.528, 9.233, 14.762], [5.572, 3.398, 22.118], [1.018, 7.921, 14.528], [5.926, 9.631, 16.321], [3.755, 5.006, 18.602], [7.17, 7.192, 16.399], [7.822, 4.546, 20.219], [4.035, 6.494, 19.735], [6.512, 1.687, 20.19], [3.048, 6.934, 15.934], [9.918, 8.14, 12.581], [5.762, 10.023, 13.61], [6.47, 6.726, 20.957], [2.811, 4.67, 11.868], [0.794, 9.888, 16.123], [9.614, 0.574, 18.818], [10.382, 0.595, 20.749], [6.631, 1.244, 12.153], [3.233, 2.929, 22.33], [5.723, 8.604, 22.481], [0.94, 1.521, 18.277], [7.991, 2.509, 13.658], [4.901, 3.52, 14.429], [5.404, 4.073, 19.314], [9.24, 3.92, 13.71]]}, "run_times": ["melt and quench of 2 cells with the learned potential PET-MAD, 64 runs (183 atoms): 2,870 to 6,989 s each on 4 vCPUs (AMD EPYC, Intel Xeon).", "r²SCAN relaxation, 127 runs (183 atoms): 169 to 1,057 s each on 16 vCPUs (AMD EPYC, Intel Xeon).", "HSE06 single point, 3 runs (183 atoms): 567 to 1,254 s each on 16 vCPUs (AMD EPYC, Intel Xeon)."]}